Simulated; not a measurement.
{"formula": "Y(HSO4)3·H2O", "space_group": "P-1", "property": "refractive index and optical absorption", "method": {"name": "r²SCAN by independent particles, moved to HSE06's gap, without excitons, local fields, phonons or spin–orbit coupling", "program": "dft", "known_error": "In our tests on 54 crystals with direct gaps over 1.2 eV, it missed the refractive index measured below the gap by 3% on average, while Abbe numbers were about a quarter too high, and absorption near the edge was often only half the measured."}, "notes": ["The onsets share the error of HSE06's gap. In our tests on 19 crystals other than halides to which it gave over 6 eV, HSE06 missed the measured gap, mostly an edge of absorption, by 0.65 eV on average, and was usually too narrow.", "The remaining notes are on the crystal's structure and ground state.", "The gap in r²SCAN is typically 20 to 30% too narrow, by our tests."], "structure": {"cell": {"a": 6.814, "b": 7.943, "c": 9.605, "alpha": 81.01, "beta": 77.44, "gamma": 77.7}, "sites": [["Y", "2i", 0.1342, 0.1831, 0.1959], ["H", "2i", 0.0575, 0.2602, 0.6933], ["H", "2i", 0.2127, 0.4388, 0.3638], ["H", "2i", 0.4047, 0.2917, 0.3695], ["H", "2i", 0.428, 0.6346, 0.1168], ["H", "2i", 0.5023, 0.6435, 0.3939], ["S", "2i", 0.1969, 0.3848, 0.8175], ["S", "2i", 0.2148, 0.7983, 0.4525], ["S", "2i", 0.305, 0.8307, 0.9623], ["O", "2i", 0.0534, 0.5336, 0.7681], ["O", "2i", 0.1063, 0.8557, 0.5889], ["O", "2i", 0.1172, 0.6806, 0.3988], ["O", "2i", 0.1574, 0.3388, 0.9717], ["O", "2i", 0.175, 0.2294, 0.7461], ["O", "2i", 0.1874, 0.8134, 0.8579], ["O", "2i", 0.1947, 0.9573, 0.06], ["O", "2i", 0.2673, 0.9399, 0.3441], ["O", "2i", 0.2751, 0.3233, 0.3378], ["O", "2i", 0.3275, 0.6489, 0.0526], ["O", "2i", 0.4113, 0.4051, 0.7663], ["O", "2i", 0.422, 0.6879, 0.4863], ["O", "2i", 0.4912, 0.1376, 0.1041]], "relaxed_in": "r²SCAN", "starting_structure": "a calculated one from the Materials Project"}, "values": {"refractive_index_at_long_wavelengths": 1.57, "electronic_permittivity": 2.46, "refractive_index_at_589_nm": 1.58, "refractive_index_at_589_nm_by_polarisation": {"at 27° from b": 1.56, "at 44° from a": 1.58, "at 21° from c": 1.6}, "birefringence_at_long_wavelengths": 0.041, "birefringence_at_589_nm": 0.042, "abbe_number": 80, "onset_of_direct_absorption_at_1_per_μm_eV": 7.91, "onset_above_band_gap_eV": 0.16, "onset_of_direct_absorption_at_10_per_μm_eV": 8.35, "direct_absorption_at_589_nm_per_μm": 0, "efficiency_of_an_ideal_solar_cell_0.5_μm_thick_by_direct_absorption_percent": 0.0}, "ground_state": {"method": "r²SCAN", "program": "dft", "energy_above_hull_meV_per_atom": 0, "magnetic_order": "none"}, "notes_on_the_results": {"notes": ["Every transition is moved up by 1.25 eV, which makes the least direct gap 7.76 eV, as in HSE06. That is also its band gap.", "The transition across r²SCAN's least direct gap, at Γ, is forbidden or nearly so: its Kane energy 2|p|²/m is under 0.01 eV. The first transition at that point whose mean Kane energy is 1 eV or more lies 1.78 eV higher.", "Some polarisation reaches 1 per μm at 7.77 eV, and at 7.99 eV all of them do, a spread of 0.22 eV. The first polarisation lies at 14° from b and the last at 21° from a, 71° apart. In between, the strongest absorption falls back to 1.2 per μm, at 7.89 eV.", "Up to 15 eV, the mean ε₂, smoothed, has a peak of 3.4 at 11.6 eV."]}, "run_times": {"this_property": ["HSE06 single point with band energies (44 atoms, 12 k-points, bands at 7 k-points): 64 s on 16 vCPUs (AMD EPYC).", "r²SCAN single point with independent-particle optics, 2 runs (44 atoms, 40 k-points): 26 s (1 k-point for the optics, 97 empty bands) and 8.5 min (139 empty bands) on 16 vCPUs (AMD EPYC).", "Together these used 2.7 vCPU-hours."]}}